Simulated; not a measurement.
{"formula": "CaNi2(PO4)2", "space_group": "R-3", "property": "altermagnetism and spin splitting", "method": {"name": "r²SCAN+U (U = 2.4 eV on Ni)", "program": "dft", "known_error": "Its classing of a given order agreed with a second analysis for all 137 antiferromagnets in our tests, so it is as sure as the calculated order and structure."}, "notes": ["The remaining notes are on the crystal's structure and ground state.", "In our tests on oxides of divalent Mn or Ni, the gap in r²SCAN with a U was mostly too narrow, by up to 1.8 eV.", "r²SCAN+U can choose the wrong magnetic order, or give one to a crystal that really has none."], "caution": "The crystal's structure or ground state is in some doubt; see the notes after the results.", "structure": {"cell": {"a": 4.758, "c": 21.163}, "sites": [["Ca", "3a", 0, 0, 0], ["Ni", "6c", 0, 0, 0.1711], ["P", "6c", 0, 0, 0.4179], ["O", "6c", 0, 0, 0.3469], ["O", "18f", 0.0155, 0.3664, 0.2245]], "relaxed_in": "r²SCAN+U (U = 2.4 eV on Ni)", "starting_structure": "a calculated one from the Open Quantum Materials Database"}, "values": {"is_altermagnet": false, "largest_spin_moment_within_a_sphere_μB": 1.72}, "ground_state": {"method": "r²SCAN+U", "program": "dft", "energy_above_hull_meV_per_atom": 42, "magnetic_order": "antiferromagnetic"}, "notes_on_the_results": {"notes": ["In the calculated order, spins are opposed in all of the Ni–Ni pairs at 2.75 Å. The real crystal's pattern can be another.", "It isn't an altermagnet, since an inversion takes one spin's atoms to the other's, which makes the two spins' bands the same at every k-point. None of the orders that were searched is one.", "The remaining notes are on the crystal's structure and ground state.", "Another structure of this formula, one from the Materials Project in space group C2/c, lies 29 meV per atom below the crystal.", "In rougher runs, whose k-points may differ, another magnetic order lies only 0.4 meV per Ni above the one that is given, and has a gap in r²SCAN+U that is about 0.3 eV narrower."]}}